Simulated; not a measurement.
{"material": "amorphous SiO₂/largely crystalline HfO₂ with an oxide layer of 75% Li and 25% Pb", "family": "dipole layers between amorphous silica and largely crystalline hafnia", "design": {"dopant": "Li", "codopant": "Pb", "share": 25}, "added_cations_1e14_per_cm2": {"Li": 5.44, "Pb": 1.81}, "method": "Learned potentials made this structure. NEP89 quenched the two films, and PET-MAD relaxed them, and then, with every mass set to 25 u, melted the middle of the stack at 5000 K, held it at 3200 K for 4.5 ps, cooled it to 1400 K in 9 ps and then to 100 K, and relaxed it. r²SCAN at 500 eV (PAW, Γ point, dipole correction) then relaxed it for up to 12 steps, towards 0.12 eV/Å. Atoms tagged 0 stayed where the potentials put them, and those tagged 2 moved as one body. The undoped stacks' and crystalline oxides' values were calculated beforehand in the DFT code, with the same PAW files. A threshold shift is the vacuum step of a blank, which is the same stack with a layer of HfO₂, less this stack's.", "check_against_measurements": "This method missed its check: for six elements, differences between mean shifts were 0.32 V off, where 0.25 was allowed and predicting no change gives 0.44. That supports a large change's direction, and not its size. The other quantities are unchecked. No measured shift was compared for Li. No measured shift was compared for Pb.", "limits": "There is no silicon channel, gate metal or fixed charge, and the layer was put at the interface by hand. The potentials have no explicit long-range electrostatics. PET-MAD's energies favour large dipoles more than r²SCAN's do, so it probably exaggerates differences between layers. The slab's free faces can set its gap. The melt's height is fixed by an assumed volume for each oxide, which the added thickness mostly repeats.", "note": "This is one small glass. Its step scatters from glass to glass by 0.6 to 1.2 V, depending on the layer, so only the mean of many is a prediction. A state's shares are as the DFT code divides it among the atoms, and another division would give other shares.", "zero_of_the_shifts": "The blank only adds HfO₂ to HfO₂, which should shift nothing, yet its vacuum step lies 0.26 ± 0.05 V from that of the stack with no layer, for an unknown cause. So the zero of these shifts is unsure by about that much, and those from the blank were mostly more negative than the measured ones.", "threshold_shift_of_all_cells_V": {"mean": -0.996, "standard_error": 0.079, "cells": 126, "mean_from_the_stack_with_no_layer": -0.726}, "r2SCAN": {"vacuum_step_hafnia_less_silica_eV": -1.732, "slab_gap_eV": 3.855, "highest_filled_state_shares": {"Si": 0.04, "O": 0.94, "Hf": 0.0, "Li": 0.03, "Pb": 0.0}, "lowest_empty_state_shares": {"Si": 0.01, "O": 0.37, "Hf": 0.27, "Li": 0.04, "Pb": 0.31}, "threshold_shift_V": 0.224, "largest_force_left_eV_per_angstrom": 0.105, "dopants": {"Li": {"effective_coordination_number": 2.62, "oxygen_bond_angstrom": 1.937, "share_of_its_oxygens_on_Si": 0.46, "share_of_its_oxygens_on_Hf": 0.54}, "Pb": {"effective_coordination_number": 3.04, "oxygen_bond_angstrom": 2.314, "share_of_its_oxygens_on_Si": 0.43, "share_of_its_oxygens_on_Hf": 0.71}}, "Si_O_Si_bridges": 41, "oxygens_on_one_Si": 14, "O_O_bonds": 0}, "structure_from_the_learned_potentials": {"cell_angstrom": [10.5, 10.5, 28.0], "elements": "Si O O O O O O Si O Si O O Si O Si Si O O O O O O O Si O Si Si Si O Si O O Si O Si O O O Si Si O O O O O O Si Si O O O O O O Si Si O O O O O Si Si O O O O Si O Si O Si O Hf Hf O Hf Hf Hf O O Hf Hf O O Hf Hf O Hf O O O O O O O Hf O Hf Hf O O O Hf O O O O O O Hf O O Hf O O O Hf O O O Hf O O O Hf O Hf O O O O O O O Hf Hf O Hf Hf O O O O O Li Li Li O Pb Li Li Li Pb O O O", "tags": "0001010101010001011001101010100111000001011010011110001100101100101111101222212122212212112121222111122122112211111112222221122111212121122121111111111111111", "positions_angstrom": [[4.192, 7.309, 6.24], [10.113, 2.678, 6.916], [5.676, 0.878, 5.118], [5.604, 1.136, 9.333], [7.445, 2.252, 6.623], [0.843, 4.516, 12.698], [2.158, 2.069, 6.394], [5.73, 10.327, 10.34], [2.629, 6.923, 6.012], [4.181, 8.055, 13.989], [1.363, 6.406, 8.341], [2.227, 6.71, 10.759], [7.486, 5.762, 8.574], [6.693, 7.176, 8.461], [5.198, 10.013, 5.937], [8.555, 0.272, 9.757], [8.448, 8.192, 6.373], [7.688, 5.18, 10.053], [8.898, 8.626, 12.138], [10.499, 6.681, 5.973], [5.989, 3.708, 5.25], [3.76, 2.934, 10.168], [0.218, 8.195, 10.022], [3.377, 1.341, 7.19], [0.964, 8.989, 12.365], [1.363, 6.176, 6.713], [1.212, 9.098, 13.953], [5.959, 2.256, 6.0], [4.705, 7.057, 15.2], [1.162, 3.162, 7.076], [6.44, 9.789, 6.958], [8.346, 5.458, 12.501], [0.866, 6.729, 9.859], [9.885, 0.021, 10.629], [8.837, 1.728, 7.221], [5.156, 6.067, 5.88], [8.263, 9.516, 8.776], [6.666, 4.734, 7.62], [5.213, 7.354, 9.078], [9.168, 8.733, 15.826], [4.788, 8.552, 5.334], [5.966, 2.994, 11.531], [4.759, 6.252, 10.213], [4.737, 2.256, 7.1], [7.303, 0.068, 10.82], [1.644, 3.34, 8.632], [6.424, 5.077, 6.026], [5.066, 2.088, 10.611], [9.38, 3.399, 11.165], [2.556, 8.188, 14.357], [8.007, 7.595, 15.625], [8.926, 6.031, 7.891], [8.643, 1.626, 8.828], [3.774, 10.405, 6.606], [3.612, 6.326, 11.449], [8.997, 4.956, 11.119], [4.245, 7.67, 7.838], [7.83, 5.786, 5.526], [5.323, 8.828, 9.902], [1.404, 4.589, 6.39], [8.466, 10.149, 15.512], [10.196, 9.042, 11.324], [8.938, 6.659, 6.38], [8.978, 0.225, 6.608], [4.227, 7.424, 12.492], [2.813, 1.052, 8.687], [10.241, 5.729, 10.42], [2.38, 2.292, 9.621], [1.468, 1.814, 10.812], [2.323, 4.362, 13.346], [4.829, 0.622, 11.495], [8.029, 9.513, 7.166], [0.29, 2.071, 15.637], [9.576, 1.492, 22.455], [4.329, 9.325, 21.354], [0.83, 7.886, 22.879], [6.078, 1.49, 22.456], [7.579, 3.248, 17.245], [9.576, 6.741, 22.454], [7.032, 1.005, 13.957], [2.578, 8.209, 21.062], [7.826, 9.328, 21.358], [2.578, 6.738, 22.451], [1.138, 1.386, 18.676], [0.824, 5.446, 22.821], [0.828, 4.075, 21.353], [9.667, 10.435, 18.696], [7.822, 5.448, 22.828], [0.374, 2.605, 12.183], [9.396, 4.367, 17.271], [7.829, 2.64, 22.881], [4.077, 1.371, 18.835], [6.078, 2.961, 21.066], [6.263, 4.682, 16.912], [7.829, 7.89, 22.882], [4.327, 7.886, 22.88], [7.826, 4.078, 21.356], [6.416, 1.458, 17.213], [5.845, 0.334, 15.335], [2.577, 10.363, 18.624], [7.771, 9.897, 19.194], [2.578, 2.958, 21.061], [4.326, 2.637, 22.88], [6.185, 7.467, 16.662], [7.823, 0.199, 22.83], [9.566, 0.239, 20.871], [4.283, 4.241, 19.246], [9.652, 1.336, 13.064], [0.83, 2.637, 22.879], [2.573, 0.234, 20.869], [0.235, 2.924, 17.477], [8.063, 3.139, 15.289], [4.305, 9.358, 19.229], [2.846, 2.959, 18.788], [1.522, 0.113, 14.276], [2.566, 5.063, 14.749], [9.693, 8.902, 17.353], [0.828, 9.325, 21.353], [9.576, 8.213, 21.066], [6.073, 0.238, 20.87], [0.824, 0.196, 22.823], [4.328, 4.076, 21.353], [2.574, 5.484, 20.869], [4.409, 1.552, 14.926], [2.335, 3.034, 16.89], [6.078, 6.738, 22.455], [6.072, 5.487, 20.868], [5.877, 0.128, 18.683], [1.071, 3.988, 19.132], [2.712, 0.045, 16.712], [4.328, 0.195, 22.826], [5.895, 9.39, 16.984], [6.079, 8.211, 21.067], [9.123, 1.67, 17.779], [9.565, 5.488, 20.869], [5.965, 5.376, 18.761], [2.428, 1.547, 15.302], [9.577, 2.962, 21.066], [2.578, 1.489, 22.453], [8.973, 1.451, 14.838], [4.327, 5.444, 22.824], [10.464, 8.446, 14.833], [7.532, 4.058, 19.19], [0.881, 9.358, 19.255], [3.468, 4.932, 12.261], [7.992, 10.311, 12.582], [3.264, 6.807, 19.466], [6.248, 4.743, 11.259], [4.663, 6.746, 17.946], [9.51, 6.306, 18.533], [8.009, 4.431, 13.965], [8.615, 7.176, 13.142], [5.592, 1.894, 13.056], [2.67, 6.516, 16.241], [7.288, 6.868, 18.278], [5.091, 9.352, 14.173], [2.291, 2.719, 13.508]]}, "structure_after_r2SCAN": {"cell_angstrom": [10.5, 10.5, 28.0], "elements": "Si O O O O O O Si O Si O O Si O Si Si O O O O O O O Si O Si Si Si O Si O O Si O Si O O O Si Si O O O O O O Si Si O O O O O O Si Si O O O O O Si Si O O O O Si O Si O Si O Hf Hf O Hf Hf Hf O O Hf Hf O O Hf Hf O Hf O O O O O O O Hf O Hf Hf O O O Hf O O O O O O Hf O O Hf O O O Hf O O O Hf O O O Hf O Hf O O O O O O O Hf Hf O Hf Hf O O O O O Li Li Li O Pb Li Li Li Pb O O O", "tags": "0001010101010001011001101010100111000001011010011110001100101100101111101222212122212212112121222111122122112211111112222221122111212121122121111111111111111", "positions_angstrom": [[4.192, 7.309, 6.24], [10.113, 2.678, 6.916], [5.676, 0.878, 5.118], [5.62, 1.136, 9.325], [7.445, 2.252, 6.623], [0.882, 4.548, 12.762], [2.158, 2.069, 6.394], [5.737, 10.33, 10.335], [2.629, 6.923, 6.012], [4.269, 8.049, 13.958], [1.363, 6.406, 8.341], [2.244, 6.718, 10.764], [7.486, 5.762, 8.574], [6.693, 7.176, 8.461], [5.198, 10.013, 5.937], [8.56, 0.271, 9.753], [8.448, 8.192, 6.373], [7.71, 5.173, 10.049], [8.956, 8.647, 12.152], [10.499, 6.681, 5.973], [5.989, 3.708, 5.25], [3.78, 2.943, 10.151], [0.239, 8.21, 10.004], [3.377, 1.341, 7.19], [1.029, 8.996, 12.326], [1.363, 6.176, 6.713], [1.305, 9.089, 13.908], [5.959, 2.256, 6.0], [4.805, 7.037, 15.153], [1.162, 3.162, 7.076], [6.44, 9.789, 6.958], [8.359, 5.48, 12.488], [0.887, 6.744, 9.855], [9.9, 0.032, 10.621], [8.837, 1.728, 7.221], [5.156, 6.067, 5.88], [8.263, 9.516, 8.776], [6.666, 4.734, 7.62], [5.213, 7.354, 9.078], [9.274, 8.697, 15.782], [4.788, 8.552, 5.334], [5.989, 2.993, 11.515], [4.77, 6.239, 10.198], [4.737, 2.256, 7.1], [7.312, 0.057, 10.819], [1.644, 3.34, 8.632], [6.424, 5.077, 6.026], [5.08, 2.09, 10.598], [9.426, 3.419, 11.188], [2.647, 8.183, 14.319], [8.124, 7.545, 15.584], [8.926, 6.031, 7.891], [8.643, 1.626, 8.828], [3.774, 10.405, 6.606], [3.636, 6.328, 11.434], [9.017, 4.971, 11.11], [4.245, 7.67, 7.838], [7.83, 5.786, 5.526], [5.324, 8.829, 9.904], [1.404, 4.589, 6.39], [8.56, 10.106, 15.468], [10.238, 9.056, 11.31], [8.938, 6.659, 6.38], [8.978, 0.225, 6.608], [4.29, 7.42, 12.462], [2.813, 1.052, 8.687], [10.27, 5.742, 10.432], [2.4, 2.3, 9.612], [1.496, 1.84, 10.819], [2.379, 4.376, 13.361], [4.834, 0.628, 11.484], [8.029, 9.513, 7.166], [0.39, 2.032, 15.644], [9.699, 1.442, 22.432], [4.451, 9.275, 21.331], [0.952, 7.836, 22.856], [6.2, 1.44, 22.433], [7.685, 3.214, 17.226], [9.699, 6.691, 22.431], [7.114, 1.012, 13.963], [2.701, 8.159, 21.039], [7.949, 9.278, 21.334], [2.7, 6.688, 22.428], [1.258, 1.332, 18.669], [0.946, 5.396, 22.798], [0.95, 4.025, 21.33], [9.786, 10.386, 18.669], [7.945, 5.398, 22.805], [0.427, 2.643, 12.193], [9.509, 4.323, 17.278], [7.951, 2.59, 22.858], [4.196, 1.315, 18.812], [6.2, 2.911, 21.043], [6.384, 4.656, 16.887], [7.951, 7.84, 22.859], [4.449, 7.836, 22.857], [7.948, 4.028, 21.333], [6.536, 1.413, 17.192], [5.928, 0.321, 15.321], [2.692, 10.305, 18.59], [7.892, 9.855, 19.177], [2.7, 2.908, 21.038], [4.448, 2.587, 22.857], [6.297, 7.425, 16.624], [7.945, 0.149, 22.807], [9.688, 0.189, 20.848], [4.41, 4.191, 19.222], [9.747, 1.337, 13.072], [0.952, 2.587, 22.856], [2.695, 0.184, 20.846], [0.347, 2.876, 17.486], [8.191, 3.129, 15.279], [4.422, 9.303, 19.205], [2.971, 2.906, 18.771], [1.63, 0.1, 14.241], [2.672, 5.046, 14.77], [9.797, 8.869, 17.309], [0.95, 9.275, 21.33], [9.698, 8.163, 21.043], [6.195, 0.188, 20.847], [0.946, 0.146, 22.8], [4.45, 4.026, 21.33], [2.696, 5.434, 20.846], [4.501, 1.549, 14.921], [2.443, 3.0, 16.883], [6.2, 6.688, 22.432], [6.194, 5.437, 20.845], [5.994, 0.062, 18.649], [1.192, 3.939, 19.125], [2.822, 0.023, 16.688], [4.45, 0.145, 22.802], [6.002, 9.344, 16.95], [6.201, 8.161, 21.044], [9.232, 1.621, 17.771], [9.687, 5.438, 20.846], [6.077, 5.343, 18.733], [2.514, 1.534, 15.274], [9.699, 2.912, 21.043], [2.7, 1.439, 22.43], [9.072, 1.424, 14.835], [4.449, 5.394, 22.801], [10.574, 8.429, 14.798], [7.642, 4.016, 19.171], [0.997, 9.302, 19.236], [3.497, 4.943, 12.257], [8.06, 10.341, 12.566], [3.36, 6.766, 19.412], [6.273, 4.748, 11.263], [4.785, 6.705, 17.909], [9.613, 6.265, 18.509], [8.089, 4.438, 13.969], [8.64, 7.189, 13.139], [5.665, 1.892, 13.047], [2.776, 6.527, 16.224], [7.398, 6.842, 18.249], [5.173, 9.347, 14.149], [2.355, 2.731, 13.506]]}, "run_times": ["melt and quench of 2 cells with the learned potential PET-MAD, 64 runs (157 atoms): 3,296 to 5,521 s each on 4 vCPUs (AMD EPYC, Intel Xeon).", "r²SCAN relaxation, 126 runs (157 atoms): 100 to 691 s each on 16 vCPUs (AMD EPYC, Intel Xeon).", "HSE06 single point, 4 runs (157 atoms): 333 to 671 s each on 16 vCPUs (AMD EPYC, Intel Xeon)."]}